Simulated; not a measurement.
{"formula": "Sm(IO3)3", "space_group": "P2_1/c", "property": "point defect", "of": {"defect": "interstitial O"}, "method": {"name": "DD-RSH-CAM supercell at one k-point, with the atoms held where r²SCAN left them after a search in PBEsol, and corrected for its size", "program": "VASP 6.6.1, with our DFT code for the band gap and the permittivities, and pydefect 0.10.1 for the correction"}, "notes": ["Charges from +2 to −2 were calculated, in a supercell of 104 atoms whose images lie 11.2 Å apart. There, at one mean-value k-point, away from Γ, VASP relaxed 18 defect structures with PBEsol, and then, with r²SCAN, the best at each charge that the defect held. A relaxation stops, often at its first step in the second functional, once it is predicted to gain under 4 meV more in the first or 8 meV in the second, and that gain is counted. One that runs out of steps may have up to 50 meV left. The size correction (after Kumagai and Oba) uses a static permittivity of 7.9 to 9.7 by axis.", "Each charge's spin was chosen at a k-point that splits degenerate levels, and in PBEsol unless another came close there, so a higher one may be the true one. Only its likeliest places were calculated, so a lower one may have been missed. Only the nearest neighbours are listed, so longer bonds may be left out.", "In our tests on nine oxides of Zn, Cd or main-group metals, DD-RSH-CAM's gap was always wider than the measured one, by 0.7 eV on average. So this gap may be too wide, and levels may lie nearer one edge or both than is given.", "The remaining notes are on the crystal's structure and ground state.", "Sm is calculated as trivalent, with its 4f electrons held in the core, so their moment and levels are left out. Its PAW file is pslibrary's, regenerated with an added f projector that was set by agreement with VASP.", "Sm's empty 4f level may really lie below the conduction band, and narrow the gap.", "The gap in r²SCAN is usually too narrow, unless a real 4f level lies inside it.", "The ground state's values with spin–orbit coupling are our DFT code's without it, plus the changes that VASP finds in r²SCAN, since our DFT code can't add it with our PAW files that hold 4f electrons in the core."], "caution": "Some of these results are doubtful; see the notes after them.", "structure": {"cell": {"a": 7.205, "b": 8.596, "c": 13.499, "beta": 99.6}, "sites": [["Sm", "4e", 0.1736, 0.2433, 0.1444], ["I", "4e", 0.1692, 0.7061, 0.112], ["I", "4e", 0.2681, 0.0223, 0.8904], ["I", "4e", 0.3282, 0.544, 0.8578], ["O", "4e", 0.0224, 0.5232, 0.3873], ["O", "4e", 0.0283, 0.1691, 0.4864], ["O", "4e", 0.1478, 0.6919, 0.825], ["O", "4e", 0.1586, 0.5274, 0.1824], ["O", "4e", 0.233, 0.2086, 0.8256], ["O", "4e", 0.3207, 0.0792, 0.0205], ["O", "4e", 0.338, 0.0285, 0.2327], ["O", "4e", 0.3627, 0.6641, 0.0466], ["O", "4e", 0.4745, 0.1727, 0.6354]], "relaxed_in": "r²SCAN", "starting_structure": "a calculated one from the Materials Project"}, "values": {"host_band_gap_eV": 6.46, "stable_charges": [2, 0, -1, -2], "transition_levels": [{"charges": "+2/0", "above_valence_band_eV": 2.74, "below_conduction_band_eV": 3.72}, {"charges": "0/-1", "above_valence_band_eV": 3.52, "below_conduction_band_eV": 2.94}, {"charges": "-1/-2", "above_valence_band_eV": 4.12, "below_conduction_band_eV": 2.34}]}, "ground_state": {"method": "r²SCAN", "program": "our DFT code", "energy_above_hull_meV_per_atom": 6, "magnetic_order_without_4f_moments": "none"}, "notes_on_the_results": {"notes": ["VASP then ran DD-RSH-CAM on five of the defect's structures and on the perfect cell, with the atoms held. Those are the states that were stable in r²SCAN or might become so, and the hybrid hasn't tested any other charge. The valence-band top is the perfect cell's highest level, moved by r²SCAN's step from its k-point to the true top, and the gap of 6.5 eV is DD-RSH-CAM's by our DFT code. These values leave out spin–orbit coupling, which narrows the ground state's gap by 0.04 eV. The 4f electrons of Sm are held in the core, so any band edge, level or trapping that they would bring is left out. DD-RSH-CAM's share of exact exchange falls from 100% at short range to 28% at long range, which is the inverse of the crystal's electronic permittivity, and is half way between at 0.4 Å.", "As the Fermi level rises through the gap, the defect's charge goes from +2 to 0, then −1, then −2. (+2/0) lies 2.74 eV above the valence-band top and 3.72 eV below the conduction-band bottom. It takes more than one electron at once (negative U), and there the charge +1 lies 0.17 eV higher. (0/−1) lies 3.52 eV above the valence-band top and 2.94 eV below the conduction-band bottom. (−1/−2) lies 4.12 eV above the valence-band top and 2.34 eV below the conduction-band bottom.", "Counting from the valence-band top, the study from r²SCAN's energies, in HSE06's gap of 5.0 eV, has (+2/0) at 1.52 eV; (0/−2) at 2.64 eV. That puts (+2/0) 3.48 eV and (0/−2) 2.35 eV below HSE06's conduction-band bottom.", "At a charge of −2, it has 2 I at 2.15 Å and 2 O at 2.49 to 2.56 Å, and 2 O atoms have moved 0.7 to 0.8 Å away from it. At a charge of −1, with one unpaired electron and 81% of the atoms' spin on one O, it has 2 I at 2.14 to 2.38 Å and 1 O at 2.39 Å. At a charge of 0, it has 1 O at 1.40 Å, and one O atom has moved 0.7 Å away from it. At a charge of +2, with two unpaired electrons and 97% of the atoms' spin on two O, it has 1 O at 1.24 Å, and one I atom has moved 1.1 Å away from it.", "At a charge of +2, DD-RSH-CAM leaves a force of 4.1 eV/Å, net of any in the perfect cell, on an atom, so that state might gain up to some tenths of an eV by relaxing.", "The remaining notes are on the crystal's structure and ground state.", "The crystal lies 6 meV per atom above another structure of this formula, one built by analogy with a form of PrI₃O₉, in space group P2_1/c too but with its atoms arranged differently."], "on_the_method": {"known_error": "This sort of defect wasn't checked systematically, but donors' levels deeper than 0.1 eV were 0.4 eV from measured ones on average, and anion vacancies' 0.2 eV."}}, "run_times": {"this_property": ["Our DFT code, r²SCAN DFPT permittivity and Born charges with their ground state (52 atoms, 18 k-points): 23 min on 16 vCPUs (Intel Xeon).", "Our DFT code, RPA@r²SCAN dielectric matrix at one q-point with its ground state (52 atoms, 2 k-points, 3,439 empty bands, 100 eV screening cutoff): 10 min on 16 vCPUs (Intel Xeon).", "Our DFT code, DD-RSH-CAM single point (52 atoms, 8 k-points): 7.2 min on 32 vCPUs (Intel Xeon).", "Our DFT code, DD-RSH-CAM's screened stand-in single point with band energies (52 atoms, 8 k-points, bands at 1 k-point): 5.8 min on 32 vCPUs (Intel Xeon).", "Our DFT code, r²SCAN single point (52 atoms, 18 k-points): 10 s on 16 vCPUs (AMD EPYC).", "Our DFT code, HSE06 single point with band energies (52 atoms, 8 k-points, bands at 1 k-point): 6.9 min on 32 vCPUs (Intel Xeon).", "Our DFT code, r²SCAN single point with band energies (52 atoms, 24 k-points, bands at 4 k-points): 12 s on 16 vCPUs (AMD EPYC).", "Our DFT code, r²SCAN DFPT Γ-point phonons, permittivity and Born charges with their ground state (52 atoms, 18 k-points): 83 min on 16 vCPUs (AMD EPYC).", "pydefect, finite-size charge corrections, 21 runs: 1 to 4 s each on 4 vCPUs, summing to 51 s.", "Its runs, timed or not, include those on the perfect crystal, and the semilocal search for the defect's structures."]}}